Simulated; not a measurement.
{"subject": "Diffusion of S along the coincidence interface of Cu(111) with Ta-terminated rock-salt TaN(111)", "series": ["Solutes and the host's own atoms diffusing along the coincidence interface of Cu(111) with Ta-terminated rock-salt TaN(111), in which the moving element changes", "Diffusion of S along interfaces of Cu (fcc), in which the liner or cap changes"], "method": "Plane-wave PAW r²SCAN, at a cutoff of 510 eV, with no spin–orbit coupling, zero-point energy, tunnelling or entropy. The periodic cell has 154 sites and one defect, 9.1 Å from its images. Its size is fixed, as are the atoms at its second interface, 14.6 Å away through the Cu and 10.2 Å on the other side. The perfect crystal's cell has 108 sites, and meshes that are about as dense. A learned potential proposed the defect's forms and the hops between them, some of several atoms at once, from 4.5 Å into the Cu, where heights are negative, to 1.0 Å beyond the interface. The guest wasn't tried on the sites of the TaN or inside that, where it may lie lower. An optimiser of ours then relaxed on r²SCAN's forces the forms that might be lowest, and the forms and saddles of the lowest routes, aiming at 0.03 eV/Å, on 6 k-points and with a Gaussian smearing of 0.25 eV. Those runs had no spin. It passed by those of the host's hops that the potential, corrected by the case's DFT results, put about 0.3 eV or more under their route's top. For some lesser hop it found only a path that stays under the route's top, and no saddle. Hops in which atoms pass from site to site in a ring round the cell were left out. Each relaxed hop was traced from end to end, in steps that move no atom by more than about 1 Å, so a short one may have no points but its ends and its top. No frequencies were calculated. Each energy is a single point on 33 k-points, with a search for lower electronic states, extrapolated from a smearing of 0.15 eV. There the program solves a few k-points and interpolates to the rest, and the search's trials take a coarser mesh. The other methods are such single points on r²SCAN's deciding structures, on 33 k-points, scaled to their own volume of Cu: PBEsol (480 eV, lengths × 0.9964) and RPBE (480 eV, lengths × 1.0269). Lengths, charges and moments are r²SCAN's. A route is a chain of hops that carries S on without end, at least partly along the named direction, and its migration barrier is its highest point over that defect's lowest form. A guest and its vacancy or extra atom travel together, within about half the cell's width, so routes on which they part are left out. Each activation energy counts from the lowest state in its own cell, so where the interface binds the mover it can have a higher one than the crystal and still carry more. An activation energy adds the cost of forming that defect from the lowest state of S in the same cell, with the host's atoms taken from or given to the perfect crystal.", "known_errors": "In random cases without a gap, a second search, twice as hard and on another potential, changed the easiest direction's value by 0.03 eV on average (2% of the mean value), and by over 0.1 eV in 4 of 32, and the other direction's by 0.02 eV on average (1% of the mean value), and by over 0.1 eV in 3 of 32. In tests, mostly of metals' grain boundaries, a new search in a cell of about twice the area changed the easiest direction's value by 0.15 eV on average (8% of the mean value), and by over 0.1 eV in 7 of 12, and the other direction's by 0.13 eV on average (6% of the mean value), and by over 0.1 eV in 3 of 11. One ordered boundary or interface at 0 K isn't a real one, which is more disordered and has many routes.", "lab_check": "This sort missed its lab check, of activation energies along wires' interfaces. Differences between liners or caps were off by 0.39 eV, or 128% of their measured size. Real liners and caps are often amorphous, and ours are crystals.", "clean_interface": {"method": "r²SCAN", "surface_cells_of_wire_and_partner": [13, 9], "angle_between_their_shortest_lattice_vectors_deg": 13.9, "wire_strain_percent": 0, "partner_principal_strains_percent": [-2.3, -2.3], "wire_thickness_A": 14.6, "partner_thickness_A": 10.1, "wire_atoms_in_a_full_layer": 13, "wire_atoms_added_at_the_interface": 0, "wires_outer_layers": [{"atoms": 13, "spacing_from_the_partners_first_layer_A": 2.23}], "pairs_across_the_interface": {"Cu-N": {"shortest_A": 3.46}, "Cu-Ta": {"shortest_A": 2.46, "within_3.62_A": {"pairs_per_nm2": 52.8, "mean_A": 2.85}}}, "work_of_separation_J_m2": 4.08, "work_of_parting_one_layer_within_the_wire_J_m2": 2.9, "partner": "Every layer of it has distorted, by 0.15 to 0.3 Å.", "found_by": "learned potentials' searches over translations and the number of the wire's atoms, with the lowest forms relaxed in r²SCAN. The orientation and termination were chosen, and the interface was kept sharp."}, "doubts": ["Some of these results are doubtful; see the notes after them."], "in_the_perfect_crystal": [{"defect": "S on a site", "searched": {"PET-MAD": {"starts": 5, "forms": 1}, "r²SCAN": {"forms": 1}}, "forms": [{"form": "A", "S": {"neighbours_A": {"Cu": [2.55, 2.55, 2.55, 2.56, 2.56, 2.56, 2.56, 2.56, 2.57, 2.57, 2.57, 2.57]}, "next_atom_beyond_those_A": 3.59, "Voronoi_volume_A3": 11.9, "from_the_nearest_Cu_site_A": 0.01, "Bader_charge_e": -0.75}, "over_the_lowest_form_eV": {"r²SCAN": 0.0}}], "lowest_form_over_the_lowest_state_of_S_here_eV": {"r²SCAN": 0.0, "PBEsol": 0.0, "RPBE": 0.0}}, {"defect": "S in place of Cu, with one Cu vacancy", "searched": {"PET-MAD": {"starts": 20, "forms": 5, "paths": 9}, "r²SCAN": {"forms": 1, "paths": 2}}, "forms": [{"form": "A", "S": {"neighbours_A": {"Cu": [2.4, 2.4, 2.41, 2.41, 2.55, 2.58, 2.7, 2.71, 2.72, 2.72, 2.81]}, "next_atom_beyond_those_A": 3.39, "Voronoi_volume_A3": 13.1, "from_the_nearest_Cu_site_A": 0.29, "Bader_charge_e": -0.74}, "emptiest_Cu_site_before_it_was_emptied": {"neighbours_A": {"Cu": [2.53, 2.53, 2.53, 2.53, 2.53, 2.53, 2.53, 2.53, 2.53, 2.53, 2.53, 2.53]}, "next_atom_beyond_those_A": 3.58, "Voronoi_volume_A3": 11.4}, "nearest_atom_to_that_site_now_A": 2.24, "S_to_that_A": 2.24, "over_the_lowest_form_eV": {"r²SCAN": 0.0}}], "lowest_form_over_the_lowest_state_of_S_here_eV": {"r²SCAN": 0.73, "PBEsol": 0.87, "RPBE": 0.64}, "main_hops": [{"hop": 1, "between_forms": ["A", "A"], "atoms_that_move_A": [["S", 1.96]], "S_at_the_top": {"neighbours_A": {"Cu": [2.25, 2.26, 2.29, 2.29]}, "next_atom_beyond_those_A": 2.73, "Voronoi_volume_A3": 14.4, "Bader_charge_e": -0.71}, "top_over_its_two_ends_eV": {"r²SCAN": [0.2, 0.2]}, "top_over_the_lowest_form_eV": {"r²SCAN": 0.2}}, {"hop": 2, "between_forms": ["A", "A"], "atoms_that_move_A": [["Cu", 2.5]], "Cu_at_the_top": {"neighbours_A": {"S": [2.25], "Cu": [2.34, 2.36, 2.36, 2.74, 2.75, 2.75, 2.76]}, "next_atom_beyond_those_A": 3.29, "Voronoi_volume_A3": 14.5, "Bader_charge_e": 0.2}, "top_over_its_two_ends_eV": {"r²SCAN": [0.74, 0.74]}, "top_over_the_lowest_form_eV": {"r²SCAN": 0.74}}], "lowest_route_in_any_direction": {"hops_in_a_repeat": 4, "repeat_A": 2.53, "highest_hop": 2, "migration_barrier_eV": {"r²SCAN": 0.74, "PBEsol": 0.74, "RPBE": 0.64}}}, {"defect": "S as an interstitial, or on a site beside an interstitial Cu atom", "not_calculated": "The learned potential put this defect's forms, and any routes that it found, over 1 eV above another's."}], "at_the_interface": [{"defect": "S on a site", "searched": {"PET-MAD": {"starts": 42, "forms": 26}, "r²SCAN": {"forms": 4}}, "forms": [{"form": "A", "S": {"height_A": -1.66, "neighbours_A": {"Cu": [2.26, 2.26, 2.27, 2.5, 2.5, 2.52, 2.52, 2.53, 2.59], "Ta": [2.41]}, "next_atom_beyond_those_A": 3.34, "Voronoi_volume_A3": 10.8, "from_the_nearest_Cu_site_A": 0.11, "Bader_charge_e": -0.9}, "over_the_lowest_form_eV": {"r²SCAN": 0.0}}, {"form": "B", "S": {"height_A": -0.73, "neighbours_A": {"Cu": [2.26, 2.27, 2.56, 2.61, 2.63], "Ta": [2.39, 2.5, 2.63]}, "next_atom_beyond_those_A": 3.01, "Voronoi_volume_A3": 12.7, "from_the_nearest_Cu_site_A": 0.63, "Bader_charge_e": -1.05}, "over_the_lowest_form_eV": {"r²SCAN": 0.1}}], "lowest_form_over_the_lowest_state_of_S_here_eV": {"RPBE": 0.0}}, {"defect": "S in place of Cu, with one Cu vacancy", "searched": {"PET-MAD": {"starts": 292, "forms": 239, "paths": 307}, "r²SCAN": {"forms": 26, "paths": 17, "further_tops_looked_at": 21}}, "forms": [{"form": "A", "S": {"height_A": -0.81, "neighbours_A": {"Cu": [2.23, 2.37, 2.65, 2.78], "Ta": [2.44, 2.46, 2.64]}, "next_atom_beyond_those_A": 2.9, "Voronoi_volume_A3": 14.1, "from_the_nearest_Cu_site_A": 0.73, "Bader_charge_e": -1.06}, "emptiest_Cu_site_before_it_was_emptied": {"height_A": -1.55, "neighbours_A": {"Cu": [2.35, 2.36, 2.36, 2.46, 2.46, 2.47, 2.47, 2.48, 2.5], "Ta": [2.46]}, "next_atom_beyond_those_A": 3.36, "Voronoi_volume_A3": 11.0}, "nearest_atom_to_that_site_now_A": 1.96, "S_to_that_A": 1.96, "over_the_lowest_form_eV": {"r²SCAN": 0.0}}, {"form": "B", "S": {"height_A": -0.78, "neighbours_A": {"Cu": [2.27, 2.32, 2.7, 2.77], "Ta": [2.45, 2.47, 2.58]}, "next_atom_beyond_those_A": 3.02, "Voronoi_volume_A3": 14.2, "from_the_nearest_Cu_site_A": 0.73, "Bader_charge_e": -1.06}, "emptiest_Cu_site_before_it_was_emptied": {"height_A": -1.55, "neighbours_A": {"Cu": [2.35, 2.36, 2.36, 2.46, 2.46, 2.47, 2.47, 2.48, 2.5], "Ta": [2.46]}, "next_atom_beyond_those_A": 3.36, "Voronoi_volume_A3": 11.0}, "nearest_atom_to_that_site_now_A": 1.95, "S_to_that_A": 1.95, "over_the_lowest_form_eV": {"r²SCAN": 0.05}}, {"form": "C", "S": {"height_A": -0.74, "neighbours_A": {"Cu": [2.33, 2.34, 2.44], "Ta": [2.43, 2.54, 2.57]}, "next_atom_beyond_those_A": 2.95, "Voronoi_volume_A3": 14.7, "from_the_nearest_Cu_site_A": 1.13, "Bader_charge_e": -1.09}, "emptiest_Cu_site_before_it_was_emptied": {"height_A": -1.04, "neighbours_A": {"Cu": [2.39, 2.44, 2.5, 2.52, 2.54, 2.56, 2.56, 2.68, 2.97], "Ta": [2.63, 2.76, 2.99]}, "next_atom_beyond_those_A": 3.59, "Voronoi_volume_A3": 12.5}, "nearest_atom_to_that_site_now_A": 1.44, "S_to_that_A": 1.44, "over_the_lowest_form_eV": {"r²SCAN": 0.84}}, {"form": "D", "S": {"height_A": -0.79, "neighbours_A": {"Cu": [2.27, 2.33, 2.54, 2.55], "Ta": [2.42, 2.51, 2.75]}, "next_atom_beyond_those_A": 2.91, "Voronoi_volume_A3": 14.3, "from_the_nearest_Cu_site_A": 0.52, "Bader_charge_e": -0.99}, "emptiest_Cu_site_before_it_was_emptied": {"height_A": -3.21, "neighbours_A": {"Cu": [2.43, 2.47, 2.49, 2.51, 2.53, 2.55, 2.55, 2.56, 2.59, 2.59, 2.68, 2.74]}, "next_atom_beyond_those_A": 3.36, "Voronoi_volume_A3": 11.8}, "nearest_atom_to_that_site_now_A": 2.4, "S_to_that_A": 2.61, "over_the_lowest_form_eV": {"r²SCAN": 1.32}}], "lowest_form_over_the_lowest_state_of_S_here_eV": {"r²SCAN": 0.0, "PBEsol": 0.0, "RPBE": 0.0}, "main_hops": [{"hop": 1, "between_forms": ["one that isn't listed", "one that isn't listed"], "atoms_that_move_A": [["S", 1.44], ["Cu", 0.82]], "S_at_the_top": {"height_A": -0.85, "neighbours_A": {"Cu": [2.22, 2.54, 2.62, 2.78, 2.84], "Ta": [2.4, 2.51]}, "next_atom_beyond_those_A": 2.99, "Voronoi_volume_A3": 14.9, "Bader_charge_e": -0.93}, "top_over_the_lowest_form_eV": {"r²SCAN": 1.92}}, {"hop": 2, "between_forms": ["one that isn't listed", "one that isn't listed"], "atoms_that_move_A": [["Cu", 2.52], ["Cu", 2.34], ["S", 1.39], ["Cu", 0.84]], "S_at_the_top": {"height_A": -0.83, "neighbours_A": {"Cu": [2.23, 2.48, 2.67, 2.81, 2.84], "Ta": [2.41, 2.52]}, "next_atom_beyond_those_A": 2.9, "Voronoi_volume_A3": 14.8, "Bader_charge_e": -0.94}, "top_over_the_lowest_form_eV": {"r²SCAN": 1.98}}, {"hop": 3, "between_forms": ["one that isn't listed", "one that isn't listed"], "atoms_that_move_A": [["Cu", 2.07]], "Cu_at_the_top": {"height_A": -1.07, "neighbours_A": {"Cu": [2.43, 2.49, 2.57, 2.66, 2.73, 2.79], "Ta": [2.63, 2.74]}, "next_atom_beyond_those_A": 3.1, "Voronoi_volume_A3": 15.9, "Bader_charge_e": -0.15}, "top_over_the_lowest_form_eV": {"r²SCAN": 1.99}}, {"hop": 4, "between_forms": ["C", "D"], "atoms_that_move_A": [["Cu", 2.71], ["S", 1.19]], "S_at_the_top": {"height_A": -0.69, "neighbours_A": {"Cu": [2.2, 2.26, 2.29, 2.53], "Ta": [2.36, 2.56, 2.57]}, "next_atom_beyond_those_A": 3.03, "Voronoi_volume_A3": 12.5, "Bader_charge_e": -1.06}, "top_over_its_two_ends_eV": {"r²SCAN": [1.15, 0.68]}, "top_over_the_lowest_form_eV": {"r²SCAN": 1.99}}], "lowest_route_along_[-101]": {"hops_in_a_repeat": 16, "repeat_A": {"[-101]": 2.53, "[1-21]": 8.76}, "highest_hop": 4, "migration_barrier_eV": {"r²SCAN": 1.99, "PBEsol": 2.01, "RPBE": 1.62}}, "lowest_route_along_[1-21]": {"hops_in_a_repeat": 16, "repeat_A": {"[-101]": 2.53, "[1-21]": 8.76}, "highest_hop": 4, "migration_barrier_eV": {"r²SCAN": 1.99, "PBEsol": 2.01, "RPBE": 1.62}}}, {"defect": "S as an interstitial, or on a site beside an interstitial Cu atom", "not_calculated": "The learned potential put this defect's forms, and any routes that it found, over 1 eV above another's."}], "result": {"in the perfect crystal": {"carried_in_r²SCAN_by": "S in place of Cu, with one Cu vacancy", "activation_energy_eV": {"r²SCAN": 1.47, "PBEsol": 1.61, "RPBE": 1.28}}, "along [-101]": {"carried_in_r²SCAN_by": "S in place of Cu, with one Cu vacancy", "activation_energy_eV": {"r²SCAN": 1.99, "PBEsol": 2.01, "RPBE": 1.62}}, "along [1-21]": {"carried_in_r²SCAN_by": "S in place of Cu, with one Cu vacancy", "activation_energy_eV": {"r²SCAN": 1.99, "PBEsol": 2.01, "RPBE": 1.62}}, "segregation_energy_eV_negative_if_bound": {"r²SCAN": -1.32, "PBEsol": -1.12, "RPBE": -1.0}, "easiest_top_over_the_lowest_state_in_the_perfect_crystal_eV": {"r²SCAN": 0.67, "PBEsol": 0.89, "RPBE": 0.62}, "easiest_direction_less_the_perfect_crystal_eV": {"r²SCAN": 0.52, "PBEsol": 0.39, "RPBE": 0.34}, "agreement": "The methods agree on the sign. In r²SCAN, PBEsol and RPBE the activation energy is higher along the interface. They span 0.18 eV, or 35% of the largest.", "with_the_segregation_energy_counted": {"about": "That difference plus the segregation energy is the change in the activation energy of the flux of S, while it's dilute and in equilibrium with the perfect crystal. A strongly bound one soon fills its sites, and then gains less.", "easiest_direction_less_the_perfect_crystal_eV": {"r²SCAN": -0.8, "PBEsol": -0.73, "RPBE": -0.66}, "agreement": "The methods agree on the sign. In r²SCAN, PBEsol and RPBE that flux has a lower activation energy along the interface. They span 0.14 eV, or 18% of the largest."}, "log10_rates": {"about": "The common logarithm of (kT/h) exp(−E/kT), per second, with that activation energy as E. The prefactor is assumed, and entropies and correlation are left out, so it may be off by a few powers of ten.", "at_100_C": {"easiest direction": {"r²SCAN": -14.0, "PBEsol": -14.3, "RPBE": -9.0, "spread": 5.3}, "perfect crystal": {"r²SCAN": -7.0, "PBEsol": -8.9, "RPBE": -4.4, "spread": 4.5}}, "at_400_C": {"easiest direction": {"r²SCAN": -1.8, "PBEsol": -1.9, "RPBE": 1.0, "spread": 2.9}, "perfect crystal": {"r²SCAN": 2.1, "PBEsol": 1.1, "RPBE": 3.6, "spread": 2.5}}}}, "structures": {"of": "S in place of Cu, with one Cu vacancy, at the interface, relaxed in r²SCAN", "cell_A": [[8.849, 2.1896, 0.0], [-6.3207, 6.5687, 0.0], [-0.1344, -0.0832, 24.7872]], "interface_at_z_A": 12.39, "symbols": "N N N N N N N N N Ta Ta Ta Ta Ta Ta Ta Ta Ta Cu Cu Cu Cu Cu Cu Cu Cu Cu Cu Cu Cu Cu Ta Ta Ta Ta Ta Ta Ta Ta Ta N N N N N N N N N Ta Ta Ta Ta Ta Ta Ta Ta Ta N N N N N N N N N Ta Ta Ta Ta Ta Ta Ta Ta Ta Cu Cu Cu Cu Cu Cu Cu Cu Cu Cu Cu Cu Cu Cu Cu Cu Cu Cu Cu Cu Cu Cu Cu Cu Cu Cu Cu Cu Cu Cu Cu Cu Cu Cu Cu Cu Cu Cu Cu Cu Cu Cu Cu Cu Cu Cu Cu Cu Cu Cu Cu Cu Cu Cu Cu Cu Cu Cu Cu Cu Cu Cu Cu Cu Cu Cu Cu Cu Cu Cu Cu Cu Cu Cu Cu Cu S", "lowest_form_A": [[-0.88, 3.37, 20.16], [1.24, 1.23, 20.11], [2.07, 4.06, 20.03], [-2.95, 5.53, 20.11], [4.24, 1.92, 20.13], [5.17, 4.88, 20.0], [-0.07, 6.26, 20.04], [7.22, 2.77, 20.0], [3.07, 7.16, 19.97], [-2.13, 2.14, 21.49], [-6.3, 6.53, 21.37], [0.86, 2.97, 21.39], [-4.25, 4.32, 21.37], [2.96, 0.72, 21.28], [3.8, 3.66, 21.33], [-1.24, 5.13, 21.38], [5.99, 1.46, 21.35], [1.73, 5.86, 21.24], [4.38, 4.78, 23.57], [2.89, 6.74, 23.49], [7.64, 2.16, 23.6], [-2.06, 2.26, 23.97], [-2.96, 4.54, 23.6], [-4.52, 6.47, 23.51], [0.35, 1.83, 23.63], [-0.54, 4.13, 23.61], [-1.99, 6.76, 23.5], [2.82, 2.22, 23.49], [1.88, 4.42, 23.47], [0.39, 6.46, 23.47], [5.23, 2.51, 23.59], [3.12, 0.86, 13.57], [-1.12, 5.26, 13.52], [6.02, 1.52, 13.52], [1.04, 3.06, 13.52], [1.84, 5.95, 13.65], [0.22, 0.14, 13.44], [3.94, 3.72, 13.54], [-4.02, 4.57, 13.36], [-1.92, 2.26, 13.19], [-1.59, 6.88, 14.94], [0.43, 4.62, 14.9], [1.47, 7.79, 14.7], [2.62, 2.49, 14.93], [3.68, 5.54, 14.69], [-4.48, 6.16, 14.79], [5.74, 3.36, 14.63], [-2.38, 3.93, 14.7], [-0.34, 1.83, 14.71], [-2.94, 5.54, 16.18], [-0.86, 3.36, 16.18], [0.24, 6.48, 15.99], [1.23, 1.19, 16.16], [2.3, 4.34, 15.99], [3.06, 7.14, 16.14], [4.47, 2.17, 16.14], [5.21, 4.93, 16.12], [7.28, 2.8, 16.13], [-1.1, 5.26, 17.25], [1.03, 3.05, 17.24], [1.74, 5.86, 17.5], [3.11, 0.86, 17.16], [3.76, 3.78, 17.46], [-4.22, 4.34, 17.6], [-0.28, 7.97, 17.46], [-2.11, 2.15, 17.65], [-0.02, -0.03, 17.61], [-2.37, 4.01, 18.71], [-0.27, 1.84, 18.71], [0.35, 4.53, 18.69], [-4.46, 6.23, 18.67], [2.54, 2.35, 18.69], [3.38, 5.33, 18.89], [-1.75, 6.8, 18.69], [5.41, 3.08, 18.7], [1.25, 7.53, 18.89], [5.59, 3.8, 1.03], [4.39, 6.07, 0.89], [3.06, 8.19, 0.83], [-0.69, 1.55, 1.05], [-1.92, 3.82, 1.05], [-3.19, 6.0, 0.9], [1.86, 1.56, 0.9], [0.65, 3.71, 0.92], [-0.69, 5.93, 0.83], [4.34, 1.6, 0.89], [3.15, 3.8, 0.82], [1.84, 5.97, 0.81], [0.48, 8.13, 0.9], [6.87, 3.04, 3.03], [5.61, 5.26, 3.03], [-4.5, 5.27, 2.97], [0.59, 0.86, 3.02], [-0.68, 3.06, 3.04], [-1.96, 5.27, 3.02], [3.1, 0.86, 3.01], [1.85, 3.05, 2.98], [0.56, 5.25, 2.93], [-0.72, 7.42, 2.98], [4.34, 3.04, 3.01], [3.09, 5.25, 2.92], [1.82, 7.43, 2.93], [-3.24, 4.53, 5.08], [-4.49, 6.7, 5.1], [0.57, 2.33, 5.08], [-0.7, 4.53, 5.07], [-1.98, 6.72, 5.11], [3.08, 2.32, 5.09], [1.82, 4.52, 5.02], [0.55, 6.71, 5.03], [5.6, 2.32, 5.07], [4.33, 4.52, 5.06], [3.08, 6.7, 5.01], [8.14, 2.32, 5.05], [-1.98, 2.33, 5.08], [-1.97, 3.81, 7.13], [-3.24, 5.98, 7.2], [1.81, 1.6, 7.19], [0.56, 3.8, 7.12], [-0.72, 6.0, 7.17], [4.33, 1.61, 7.19], [3.04, 3.8, 7.14], [1.81, 5.98, 7.1], [0.55, 8.16, 7.12], [5.58, 3.78, 7.11], [4.33, 5.98, 7.1], [-5.77, 5.96, 7.11], [-0.72, 1.58, 7.12], [-0.7, 3.0, 9.14], [-1.93, 5.26, 9.29], [3.08, 0.87, 9.28], [1.73, 3.05, 9.29], [0.57, 5.26, 9.18], [-0.71, 7.5, 9.28], [4.25, 3.14, 9.22], [3.06, 5.3, 9.2], [1.77, 7.43, 9.21], [6.8, 3.09, 9.17], [5.61, 5.26, 9.1], [-4.51, 5.22, 9.22], [0.51, 0.77, 9.2], [-1.9, 6.88, 11.37], [2.91, 2.32, 11.39], [2.08, 4.55, 11.38], [0.48, 6.58, 11.38], [5.37, 2.68, 11.31], [4.47, 4.92, 11.26], [2.95, 6.88, 11.37], [7.71, 2.26, 11.27], [-0.24, 4.25, 11.25], [-4.42, 6.6, 11.33], [0.37, 1.95, 11.29], [-2.44, 4.04, 11.58]], "top_of_the_easiest_route_A": [[-0.88, 3.37, 20.16], [1.24, 1.23, 20.11], [2.07, 4.06, 20.03], [-2.95, 5.53, 20.11], [4.24, 1.92, 20.13], [5.17, 4.88, 20.0], [-0.07, 6.26, 20.04], [7.22, 2.77, 20.0], [3.07, 7.16, 19.97], [-2.13, 2.14, 21.49], [-6.3, 6.53, 21.37], [0.86, 2.97, 21.39], [-4.25, 4.32, 21.37], [2.96, 0.72, 21.28], [3.8, 3.66, 21.33], [-1.24, 5.13, 21.38], [5.99, 1.46, 21.35], [1.73, 5.86, 21.24], [4.38, 4.78, 23.57], [2.89, 6.74, 23.49], [7.64, 2.16, 23.6], [-2.06, 2.26, 23.97], [-2.96, 4.54, 23.6], [-4.52, 6.47, 23.51], [0.35, 1.83, 23.63], [-0.54, 4.13, 23.61], [-1.99, 6.76, 23.5], [2.82, 2.22, 23.49], [1.88, 4.42, 23.47], [0.39, 6.46, 23.47], [5.23, 2.51, 23.59], [3.04, 0.91, 13.47], [-1.18, 5.29, 13.5], [5.97, 1.52, 13.47], [0.97, 3.07, 13.58], [1.76, 5.92, 13.67], [0.15, 0.13, 13.46], [3.87, 3.71, 13.5], [-4.14, 4.51, 13.5], [-2.01, 2.35, 13.35], [-1.63, 6.92, 14.91], [0.33, 4.62, 14.87], [1.38, 7.78, 14.75], [2.62, 2.51, 14.94], [3.61, 5.44, 14.81], [-4.49, 6.24, 14.74], [5.62, 3.31, 14.71], [-2.42, 3.98, 14.74], [-0.38, 1.82, 14.74], [-2.99, 5.57, 16.16], [-0.9, 3.37, 16.2], [0.21, 6.43, 16.0], [1.21, 1.2, 16.16], [2.17, 4.34, 15.97], [3.08, 7.2, 16.13], [4.45, 2.15, 16.2], [5.25, 4.94, 16.18], [7.23, 2.82, 16.17], [-1.15, 5.28, 17.25], [1.0, 3.04, 17.26], [1.75, 5.89, 17.49], [3.07, 0.86, 17.17], [3.74, 3.81, 17.4], [-4.23, 4.35, 17.59], [-0.27, 7.96, 17.47], [-2.1, 2.16, 17.7], [-0.02, -0.02, 17.6], [-2.36, 4.01, 18.71], [-0.26, 1.85, 18.72], [0.35, 4.55, 18.69], [-4.46, 6.23, 18.67], [2.56, 2.37, 18.69], [3.38, 5.32, 18.88], [-1.76, 6.82, 18.7], [5.39, 3.09, 18.69], [1.25, 7.53, 18.91], [5.62, 3.76, 1.02], [4.41, 6.03, 0.88], [3.08, 8.15, 0.82], [-0.67, 1.5, 1.02], [-1.89, 3.79, 1.04], [-3.17, 5.97, 0.9], [1.89, 1.52, 0.88], [0.68, 3.66, 0.89], [-0.67, 5.89, 0.82], [4.36, 1.56, 0.88], [3.18, 3.76, 0.8], [1.86, 5.92, 0.8], [0.5, 8.08, 0.89], [6.91, 2.96, 3.0], [5.64, 5.2, 3.01], [-4.46, 5.2, 2.95], [0.63, 0.78, 2.98], [-0.64, 2.99, 3.0], [-1.93, 5.21, 3.01], [3.14, 0.8, 3.0], [1.9, 2.98, 2.95], [0.61, 5.17, 2.9], [-0.68, 7.35, 2.96], [4.38, 2.98, 3.0], [3.13, 5.18, 2.9], [1.86, 7.36, 2.9], [-3.2, 4.44, 5.04], [-4.44, 6.61, 5.07], [0.63, 2.23, 5.02], [-0.65, 4.43, 5.02], [-1.92, 6.62, 5.11], [3.14, 2.23, 5.1], [1.89, 4.42, 4.99], [0.62, 6.59, 4.99], [5.65, 2.22, 5.05], [4.38, 4.42, 5.03], [3.13, 6.61, 4.99], [8.2, 2.21, 5.01], [-1.92, 2.23, 5.01], [-1.91, 3.7, 7.04], [-3.18, 5.85, 7.16], [1.86, 1.46, 7.15], [0.65, 3.69, 7.04], [-0.63, 5.86, 7.12], [4.4, 1.5, 7.22], [3.15, 3.65, 7.16], [1.9, 5.84, 7.08], [0.6, 8.01, 7.05], [5.64, 3.68, 7.05], [4.38, 5.86, 7.08], [-5.7, 5.83, 7.11], [-0.64, 1.46, 7.02], [-0.58, 2.94, 8.97], [-1.82, 5.15, 9.2], [3.07, 0.68, 9.23], [1.81, 2.88, 9.19], [0.67, 5.1, 9.21], [-0.66, 7.34, 9.22], [3.85, 2.65, 10.38], [3.15, 5.04, 9.19], [1.83, 7.24, 9.15], [6.9, 2.9, 8.96], [5.7, 5.16, 9.03], [-4.45, 5.01, 9.27], [0.55, 0.63, 9.2], [-1.71, 2.22, 10.82], [-1.89, 6.8, 11.32], [2.12, 4.24, 11.39], [0.5, 6.41, 11.36], [4.49, 5.01, 11.26], [2.92, 6.73, 11.38], [7.85, 2.1, 11.15], [-0.3, 4.11, 11.31], [-2.69, 4.48, 11.34], [-4.35, 6.37, 11.35], [0.74, 1.88, 11.3], [5.57, 3.04, 11.7]]}, "notes_on_the_results": {"doubts": ["For S in place of Cu, with one Cu vacancy, at the interface: in this narrow cell it can travel through its periodic image, by a closed row of displaced atoms or by leaving a part of itself behind, which is no lone defect's route. Such forms, and the hops whose proposed paths do so, were set aside. "]}, "run_times": ["search for forms and paths on the learned potential PET-MAD, 26 runs (107 to 154 atoms): 3 to 5,277 s each on 8 vCPUs (AMD EPYC, Intel Xeon).", "search for forms and paths on the learned potential PET-MAD, 3 runs (153 to 155 atoms): 2,077 to 5,227 s each on 16 vCPUs (AMD EPYC, Intel Xeon).", "force constants on the learned potential PET-MAD, from which DFT's optimiser starts, 17 runs (153 to 154 atoms): 50 to 459 s each on 8 vCPUs (AMD EPYC, Intel Xeon).", "r²SCAN relaxations of forms, paths and saddles in the DFT code, 28 runs (153 to 154 atoms): 14 to 320 s each on one H100.", "r²SCAN single point, with a search for lower electronic states, in the DFT code, 15 runs (107 to 154 atoms): 39 to 80 s each on one H100.", "PBEsol stresses of the perfect crystal, for its lattice, in the DFT code (1 atoms): 4 s on 16 vCPUs (AMD EPYC).", "PBEsol single point, with a search for lower electronic states, in the DFT code, 9 runs (107 to 154 atoms): 26 to 48 s each on one H100.", "RPBE stresses of the perfect crystal, for its lattice, in the DFT code (1 atoms): 5 s on 16 vCPUs (AMD EPYC).", "RPBE single point, with a search for lower electronic states, in the DFT code, 9 runs (107 to 154 atoms): 26 to 42 s each on one H100.", "r²SCAN single point, with a search for lower electronic states, in the DFT code (154 atoms): 75 s on one H200.", "PBEsol single point, with a search for lower electronic states, in the DFT code (154 atoms): 31 s on one H200.", "RPBE single point, with a search for lower electronic states, in the DFT code (154 atoms): 46 s on one H200.", "r²SCAN relaxations of forms, paths and saddles in the DFT code, 4 runs (107 to 108 atoms): 167 to 876 s each on 8 vCPUs (AMD EPYC, Intel Xeon)."]}